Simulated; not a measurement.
{"formula": "Zr5InBi3", "space_group": "P6_3/mcm", "property": "relaxed structure and formation energy", "method": {"name": "r²SCAN", "program": "dft", "known_error": "On compounds other than oxides and halides in our tests, it missed measured formation enthalpies by 0.06 eV per atom and volumes by 1.6% on average. Its competing phases and elements may have used any of our builds. Put on one zero, their energies agreed within 0.13 meV per atom in nine of ten, but about one magnetic run in fifty ended in another state."}, "notes": ["A learned potential took the relaxation's first steps, and DFT finished it. No distortion of lower symmetry was looked for, except any that an order of spins or orbitals brings, so the crystal may be unstable against one.", "The values with spin–orbit coupling rest on a further run, with no atom moved. All the others leave it out. In our tests on four compounds of Pb, formation energies lay 0.12 eV per atom below measured enthalpies on average without the coupling, and 0.03 below with it.", "The hull is built from a list of measured and predicted phases of these elements, in the same method. Most of those were relaxed by a learned potential and then loosely by DFT, which in a few left the potential's cell as it was.", "In our tests the cohesive energies of 22 transition metals missed by 0.4 eV per atom on average, and a compound carries its elements' errors in proportion.", "Without spin–orbit coupling, which lowers free atoms of Tl, Pb, Bi and Po, the cohesive energy is too high.", "The states at the Fermi level are averaged over about 0.1 eV.", "A label such as Zr1 counts that element's sites, in the structure's order.", "The formation energy is relative to ω-Zr (lower in r²SCAN than its usual form), tetragonal In and rhombohedral Bi.", "Our list of phases has no other structure of this formula, so none was compared."], "values": {"formation_energy_eV_per_atom": -0.477, "energy_above_hull_meV_per_atom": 0, "cohesive_energy_eV_per_atom": 4.67, "band_gap_eV": 0.0, "states_at_fermi_level_per_eV_per_atom": 0.41, "unenhanced_sommerfeld_coefficient_mJ_per_K2_per_mol_of_atoms": 0.97, "density_g_per_cm3": 9.56, "volume_Å3_per_atom": 23.13, "magnetic_order": "none", "formation_energy_with_spin_orbit_eV_per_atom": -0.446, "band_gap_with_spin_orbit_eV": 0.0, "states_at_fermi_level_with_spin_orbit_per_eV_per_atom": 0.31, "dimensions_of_bonding": 3, "is_polar": false, "nearest_neighbours_Å": {"Zr–In": 2.91, "Zr–Zr": 2.99, "Zr–Bi": 3.02}, "neighbours": {"Zr1": "8 Zr (2 at 2.99 and 6 at 3.58 Å) and 6 Bi at 3.16 Å", "Zr2": "2 In at 2.91 Å, 5 Bi (1 at 3.02, 2 at 3.08 and 2 at 3.14 Å) and 4 Zr at 3.58 Å", "In": "6 Zr at 2.91 Å and 2 In at 2.99 Å", "Bi": "9 Zr at 3.02 to 3.16 Å"}, "shortest_distances_of_other_pairs_Å": {"Bi–Bi": 3.64, "In–Bi": 3.76}, "lowest_mixture_of_other_formulas": [{"formula": "Zr10Bi7", "space_group": "P-31m", "share_of_atoms": 0.63, "formation_energy_eV_per_atom": -0.463, "structure_is_by_analogy": true}, {"formula": "ZrIn", "space_group": "P4/mmm", "share_of_atoms": 0.222, "formation_energy_eV_per_atom": -0.434, "structure_is_from": "the Materials Project"}, {"formula": "ZrBi", "space_group": "Cmcm", "share_of_atoms": 0.148, "formation_energy_eV_per_atom": -0.477, "structure_is_from": "the Materials Project"}], "energy_above_that_mixture_meV_per_atom": -18}, "structure": {"cell": {"a": 8.961, "c": 5.986}, "sites": [["Zr", "4d", "1/3", "2/3", 0], ["Zr", "6g", 0.2791, 0, 0.25], ["In", "2b", 0, 0, 0], ["Bi", "6g", 0.6156, 0, 0.25]], "relaxed_in": "r²SCAN", "before_relaxation": {"source": "a calculated one from the Open Quantum Materials Database", "space_group": "P6_3/mcm", "cell": {"a": 8.979, "c": 6.013}, "sites": [["Zr", "4d", "1/3", "2/3", 0], ["Zr", "6g", 0.2798, 0, 0.25], ["In", "2b", 0, 0, 0], ["Bi", "6g", 0.6163, 0, 0.25]]}}, "notes_on_the_results": {"notes": ["The relaxed crystal is itself among the listed phases, one from OQMD.", "No lower state came from starting with parallel spins."]}, "run_times": {"relaxation_and_ground_state": ["The learned potential PET-MAD, first guess at the structure, which DFT may not use (18 atoms): 12 s on 4 vCPUs (Intel Xeon).", "r²SCAN single point, 4 runs (18 atoms): from 8 s (96 k-points, light settings) to 39 s (96 k-points, spin-polarised, light settings) on 4 vCPUs (Intel Xeon), summing to 96 s.", "r²SCAN single point (18 atoms, 324 k-points): 10 s on 16 vCPUs (AMD EPYC).", "r²SCAN relaxation (18 atoms, 175 k-points, 5 steps): 46 s on 4 vCPUs (Intel Xeon 6975P-C).", "r²SCAN single point with band energies (18 atoms, 175 k-points, bands at 78 k-points): 3 s on one H100 GPU.", "r²SCAN single point with density of states (18 atoms, 80 k-points, 640-point k-mesh for the density of states): 25 s on 4 vCPUs (Intel Xeon 6975P-C).", "r²SCAN+SOC single point with density of states (18 atoms, 80 k-points, 640-point k-mesh for the density of states): 33 s on 16 vCPUs (AMD EPYC).", "Together these used 23 vCPU-minutes and 3 s of an H100."]}}